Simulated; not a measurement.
{"formula": "RbSrNbS4", "space_group": "P2_1/m", "property": "band gap under pressure", "method": {"name": "r²SCAN+rVV10, from cells of slightly less and more volume with the shape and atoms relaxed, at 0 K", "program": "dft", "known_error": "In our tests of r²SCAN on nine mostly stiff crystals without moments, the gap's dE/d ln V was on average 1.0 eV from the measured one and its dE/dP 7 meV per GPa, though a soft crystal's error per GPa can be many times that."}, "notes": ["The remaining notes are on the crystal's structure and ground state.", "The gap in r²SCAN+rVV10 is typically 20 to 30% too narrow, by our tests."], "caution": "Some of these results are doubtful; see the notes after them.", "structure": {"cell": {"a": 6.971, "b": 6.867, "c": 8.994, "beta": 107.92}, "sites": [["Rb", "2e", 0.2214, 0.25, 0.4338], ["Sr", "2e", 0.2694, 0.25, 0.9483], ["Nb", "2e", 0.7127, 0.25, 0.8142], ["S", "2e", 0.9052, 0.25, 0.0684], ["S", "2e", 0.9108, 0.25, 0.6552], ["S", "4f", 0.502, 0.008, 0.2283]], "relaxed_in": "r²SCAN+rVV10", "starting_structure": "a calculated one from the Alexandria database"}, "values": {"gap_slope_with_pressure_meV_per_GPa": -64.0, "gap_slope_with_log_volume_eV": 1.3, "least_direct_gap_slope_with_log_volume_eV": 1.08, "hydrostatic_bulk_modulus_GPa": 20.3}, "ground_state": {"method": "r²SCAN+rVV10", "program": "dft", "energy_above_hull_meV_per_atom": 0, "band_gap_eV": 2.44, "magnetic_order": "none"}, "notes_on_the_results": {"notes": ["With 2% less and more volume (steps of 0.02 in ln V), and the shape and atoms relaxed, the pressure changes by +0.43 and −0.38 GPa, which is a bulk modulus of 20.3 GPa. Each 1% of volume changes a by 0.30%, b by 0.36% and c by 0.28%, and the angles too.", "The r²SCAN+rVV10 gap changes by −27 meV when squeezed and by +25 meV when stretched, so dE/d ln V is 1.30 eV and dE/dP is −64.0 meV per GPa.", "The least direct gap changes by −22 meV when squeezed and by +21 meV when stretched, so its dE/d ln V is 1.08 eV and its dE/dP is −53.2 meV per GPa.", "In this method a strain lowers the structure's energy, so it is mechanically unstable, and these results are for it with its symmetry kept."]}, "run_times": {"this_property": ["r²SCAN+rVV10 relaxation in a fixed cell, 9 runs (14 atoms, 96 k-points): from 12 s (1 step) to 35 s (5 steps) on 16 vCPUs (Intel Xeon), summing to 3.2 min.", "r²SCAN+rVV10 single point with band energies, 3 runs (14 atoms, 24 k-points): from 7 s to 13 s (both of those: bands at 58 k-points) on 16 vCPUs, summing to 27 s.", "Together these used 59 vCPU-minutes."]}}